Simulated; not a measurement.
{"material": "amorphous Ga₀.₈Al₀.₂O₁.₀₉N₀.₂₇ on 4H-SiC", "family": "amorphous insulators on GaN and silicon carbide", "design": {"channel": "4H-SiC", "host": "Ga", "guest": "Al", "share": 0.2, "nitrogen": 0.2}, "what": "one periodic stack of amorphous Ga₀.₈Al₀.₂O₁.₀₉N₀.₂₇ and 4H-SiC(0001), with two interfaces", "formula": "Al10Ga40C120H24N16O63Si120", "method": "Quenched from the melt with the learned potential PET-MAD, and partly relaxed in r²SCAN with the channel's inner planes held. The barriers use this stack's line-up, HSE06 edges for the channel, and dielectric-dependent PBE0 edges for the vibrating glass. The channel is two mirrored halves, whose backs are capped with hydrogen and face each other across a gap.", "check_against_measurements": {"summary": "Barriers for holes were compared with 18 photoemission values from three groups, mostly of simple oxides on GaN. A change of insulator within one group's values was 0.63 eV off, against 1.03 eV for predicting no change, but among the metal oxides alone it was hardly better than predicting no change. Barriers for electrons failed the same check (1.6 eV off, no better than no change), and oxynitrides, the interface's own dipole and the other properties are unchecked.", "properties": {"barrier for holes": {"bar": "missed, with an error in a change of 0.63 eV, where 0.5 was allowed and predicting no change gives 1.03", "least_change_taken_as_resolved": "0.65 eV"}}, "failed": {"barrier for electrons": "an error in a change of 1.63 eV, against a bar of 0.50 and 1.60 for predicting no change"}}, "known_limit": "Against 12 measured cases on GaN and SiC, ten of this method's conduction edges were within about 0.8 eV, as often high as low. MgO's was about 3 eV too low, and that of an oxide of Al and Ti 1.5 eV too high. So a change in the barrier for electrons between insulators was no better than predicting none.", "caveats": ["By our own rule, a cell is partly crystallised if its cations' strongest Bragg peak is over half a perfect crystal's. Glassy ones have 0.15 to 0.4 of it, and some lie between.", "The hybrid's gaps of these glasses can miss those of real films by about 2 eV either way. Silica's is 9.9 eV against a measured 8.9 (Afanas'ev and Stesmans, 2000), and MgO's barriers on GaN are 2.3 eV for holes and 0.1 for electrons, against a measured 1.2 and 2.8 (Supardan and colleagues, 2019)."], "quench_ps": 14.1, "partly_crystallised": false, "strongest_bragg_peak_of_the_cations": 0.312, "barriers_ev": {"electrons": -1.456, "holes": 2.515}, "r2scan_gap_at_one_k_point_ev": 1.56, "largest_force_left_ev_angstrom": 0.051, "structure_from_learned_potential": {"lattice_angstrom": [[9.228, 5.328, 0.0], [-9.228, 5.328, 0.0], [0.0, 0.0, 45.561]], "sites_fractional": [["Si", 0.9997, 0.5059, 0.6039], ["Si", 0.1666, 0.8399, 0.6004], ["Si", 0.9985, 0.0025, 0.6007], ["Si", 0.1687, 0.3419, 0.6028], ["Si", 0.3336, 0.6717, 0.6038], ["Si", 0.3349, 0.1702, 0.6016], ["Si", 0.4984, 0.5031, 0.6018], ["Si", 0.6669, 0.8368, 0.6012], ["Si", 0.4994, 0.0026, 0.6009], ["Si", 0.6665, 0.334, 0.6024], ["Si", 0.8332, 0.6719, 0.6018], ["Si", 0.833, 0.172, 0.6005], ["C", 0.1668, 0.6711, 0.5886], ["C", 0.334, 0.0044, 0.587], ["C", 0.1672, 0.1713, 0.5888], ["C", 0.3343, 0.5051, 0.588], ["C", 0.5004, 0.8361, 0.5879], ["C", 0.5009, 0.3371, 0.5882], ["C", 0.6659, 0.6691, 0.5881], ["C", 0.8329, 0.0037, 0.5873], ["C", 0.666, 0.1696, 0.5873], ["C", 0.8322, 0.5034, 0.5889], ["C", 0.9986, 0.836, 0.5869], ["C", 0.001, 0.339, 0.5882], ["Si", 0.1666, 0.6669, 0.547], ["Si", 0.3335, 0.0007, 0.546], ["Si", 0.1669, 0.1678, 0.5468], ["Si", 0.3333, 0.501, 0.5467], ["Si", 0.4996, 0.8333, 0.5465], ["Si", 0.5002, 0.334, 0.5466], ["Si", 0.6663, 0.6667, 0.5464], ["Si", 0.8331, 0.0006, 0.5461], ["Si", 0.6665, 0.1673, 0.5461], ["Si", 0.8333, 0.5005, 0.547], ["Si", 0.9995, 0.8333, 0.5459], ["Si", 0.0006, 0.3349, 0.5468], ["C", 0.1667, 0.5, 0.5325], ["C", 0.3333, 0.8333, 0.5325], ["C", 0.1667, 1.0, 0.5325], ["C", 0.3333, 0.3333, 0.5325], ["C", 0.5, 0.6667, 0.5325], ["C", 0.5, 0.1667, 0.5325], ["C", 0.6667, 0.5, 0.5325], ["C", 0.8333, 0.8333, 0.5325], ["C", 0.6667, 1.0, 0.5325], ["C", 0.8333, 0.3333, 0.5325], ["C", 0.0, 0.6667, 0.5325], ["C", 0.0, 0.1667, 0.5325], ["Si", 0.1667, 0.5, 0.491], ["Si", 0.3333, 0.8333, 0.491], ["Si", 0.1667, 1.0, 0.491], ["Si", 0.3333, 0.3333, 0.491], ["Si", 0.5, 0.6667, 0.491], ["Si", 0.5, 0.1667, 0.491], ["Si", 0.6667, 0.5, 0.491], ["Si", 0.8333, 0.8333, 0.491], ["Si", 0.6667, 1.0, 0.491], ["Si", 0.8333, 0.3333, 0.491], ["Si", 0.0, 0.6667, 0.491], ["Si", 0.0, 0.1667, 0.491], ["C", 0.1667, 0.6667, 0.4771], ["C", 0.3333, 0.0, 0.4771], ["C", 0.1667, 0.1667, 0.4771], ["C", 0.3333, 0.5, 0.4771], ["C", 0.5, 0.8333, 0.4771], ["C", 0.5, 0.3333, 0.4771], ["C", 0.6667, 0.6667, 0.4771], ["C", 0.8333, 0.0, 0.4771], ["C", 0.6667, 0.1667, 0.4771], ["C", 0.8333, 0.5, 0.4771], ["C", 0.0, 0.8333, 0.4771], ["C", 0.0, 0.3333, 0.4771], ["Si", 0.1667, 0.6667, 0.4357], ["Si", 0.3333, 0.0, 0.4357], ["Si", 0.1667, 0.1667, 0.4357], ["Si", 0.3333, 0.5, 0.4357], ["Si", 0.5, 0.8333, 0.4357], ["Si", 0.5, 0.3333, 0.4357], ["Si", 0.6667, 0.6667, 0.4357], ["Si", 0.8333, 0.0, 0.4357], ["Si", 0.6667, 0.1667, 0.4357], ["Si", 0.8333, 0.5, 0.4357], ["Si", 0.0, 0.8333, 0.4357], ["Si", 0.0, 0.3333, 0.4357], ["C", 1.0, 0.5, 0.422], ["C", 0.1667, 0.8333, 0.422], ["C", 0.0, 0.0, 0.422], ["C", 0.1667, 0.3333, 0.422], ["C", 0.3333, 0.6667, 0.422], ["C", 0.3333, 0.1667, 0.422], ["C", 0.5, 0.5, 0.422], ["C", 0.6667, 0.8333, 0.422], ["C", 0.5, 1.0, 0.422], ["C", 0.6667, 0.3333, 0.422], ["C", 0.8333, 0.6667, 0.422], ["C", 0.8333, 0.1667, 0.422], ["Si", 1.0, 0.5, 0.3804], ["Si", 0.1667, 0.8333, 0.3804], ["Si", 0.0, 0.0, 0.3804], ["Si", 0.1667, 0.3333, 0.3804], ["Si", 0.3333, 0.6667, 0.3804], ["Si", 0.3333, 0.1667, 0.3804], ["Si", 0.5, 0.5, 0.3804], ["Si", 0.6667, 0.8333, 0.3804], ["Si", 0.5, 1.0, 0.3804], ["Si", 0.6667, 0.3333, 0.3804], ["Si", 0.8333, 0.6667, 0.3804], ["Si", 0.8333, 0.1667, 0.3804], ["C", 0.1667, 0.6667, 0.3666], ["C", 0.3333, 0.0, 0.3666], ["C", 0.1667, 0.1667, 0.3666], ["C", 0.3333, 0.5, 0.3666], ["C", 0.5, 0.8333, 0.3666], ["C", 0.5, 0.3333, 0.3666], ["C", 0.6667, 0.6667, 0.3666], ["C", 0.8333, 0.0, 0.3666], ["C", 0.6667, 0.1667, 0.3666], ["C", 0.8333, 0.5, 0.3666], ["C", 0.0, 0.8333, 0.3666], ["C", 0.0, 0.3333, 0.3666], ["H", 0.1667, 0.6667, 0.3431], ["H", 0.3333, 0.0, 0.3431], ["H", 0.1667, 0.1667, 0.3431], ["H", 0.3333, 0.5, 0.3431], ["H", 0.5, 0.8333, 0.3431], ["H", 0.5, 0.3333, 0.3431], ["H", 0.6667, 0.6667, 0.3431], ["H", 0.8333, 0.0, 0.3431], ["H", 0.6667, 0.1667, 0.3431], ["H", 0.8333, 0.5, 0.3431], ["H", 0.0, 0.8333, 0.3431], ["H", 0.0, 0.3333, 0.3431], ["Si", 0.0005, 0.5037, 0.001], ["Si", 0.1666, 0.8351, 0.0006], ["Si", 0.0054, 0.0019, 0.9978], ["Si", 0.1669, 0.3377, 0.9994], ["Si", 0.3358, 0.6687, 0.9996], ["Si", 0.3344, 0.1694, 0.9999], ["Si", 0.4997, 0.5009, 0.9992], ["Si", 0.6689, 0.8355, 0.999], ["Si", 0.5015, 0.997, 0.9998], ["Si", 0.6638, 0.331, 0.0002], ["Si", 0.8314, 0.6668, 0.0005], ["Si", 0.8363, 0.1712, 0.9994], ["C", 0.1679, 0.6695, 0.0141], ["C", 0.3345, 0.0017, 0.0128], ["C", 0.1684, 0.1695, 0.0128], ["C", 0.3347, 0.5013, 0.0139], ["C", 0.5016, 0.8336, 0.0141], ["C", 0.4999, 0.3338, 0.0138], ["C", 0.6658, 0.6673, 0.0135], ["C", 0.838, 0.0029, 0.0121], ["C", 0.6664, 0.1662, 0.0137], ["C", 0.831, 0.498, 0.0136], ["C", 0.0002, 0.8347, 0.014], ["C", 0.0004, 0.3368, 0.0141], ["Si", 0.167, 0.6672, 0.0553], ["Si", 0.3335, 0.0002, 0.055], ["Si", 0.1668, 0.1672, 0.0547], ["Si", 0.3338, 0.5003, 0.055], ["Si", 0.5003, 0.8332, 0.0551], ["Si", 0.4997, 0.3333, 0.0552], ["Si", 0.6661, 0.6669, 0.0549], ["Si", 0.8345, 0.0004, 0.0543], ["Si", 0.6667, 0.1665, 0.0551], ["Si", 0.8328, 0.4993, 0.0553], ["Si", 0.9999, 0.8339, 0.0551], ["Si", 0.0001, 0.3339, 0.0552], ["C", 0.1667, 0.5, 0.069], ["C", 0.3333, 0.8333, 0.069], ["C", 0.1667, 1.0, 0.069], ["C", 0.3333, 0.3333, 0.069], ["C", 0.5, 0.6667, 0.069], ["C", 0.5, 0.1667, 0.069], ["C", 0.6667, 0.5, 0.069], ["C", 0.8333, 0.8333, 0.069], ["C", 0.6667, 1.0, 0.069], ["C", 0.8333, 0.3333, 0.069], ["C", 0.0, 0.6667, 0.069], ["C", 0.0, 0.1667, 0.069], ["Si", 0.1667, 0.5, 0.1105], ["Si", 0.3333, 0.8333, 0.1105], ["Si", 0.1667, 1.0, 0.1105], ["Si", 0.3333, 0.3333, 0.1105], ["Si", 0.5, 0.6667, 0.1105], ["Si", 0.5, 0.1667, 0.1105], ["Si", 0.6667, 0.5, 0.1105], ["Si", 0.8333, 0.8333, 0.1105], ["Si", 0.6667, 1.0, 0.1105], ["Si", 0.8333, 0.3333, 0.1105], ["Si", 0.0, 0.6667, 0.1105], ["Si", 0.0, 0.1667, 0.1105], ["C", 0.1667, 0.6667, 0.1244], ["C", 0.3333, 0.0, 0.1244], ["C", 0.1667, 0.1667, 0.1244], ["C", 0.3333, 0.5, 0.1244], ["C", 0.5, 0.8333, 0.1244], ["C", 0.5, 0.3333, 0.1244], ["C", 0.6667, 0.6667, 0.1244], ["C", 0.8333, 0.0, 0.1244], ["C", 0.6667, 0.1667, 0.1244], ["C", 0.8333, 0.5, 0.1244], ["C", 0.0, 0.8333, 0.1244], ["C", 0.0, 0.3333, 0.1244], ["Si", 0.1667, 0.6667, 0.1658], ["Si", 0.3333, 0.0, 0.1658], ["Si", 0.1667, 0.1667, 0.1658], ["Si", 0.3333, 0.5, 0.1658], ["Si", 0.5, 0.8333, 0.1658], ["Si", 0.5, 0.3333, 0.1658], ["Si", 0.6667, 0.6667, 0.1658], ["Si", 0.8333, 0.0, 0.1658], ["Si", 0.6667, 0.1667, 0.1658], ["Si", 0.8333, 0.5, 0.1658], ["Si", 0.0, 0.8333, 0.1658], ["Si", 0.0, 0.3333, 0.1658], ["C", 1.0, 0.5, 0.1795], ["C", 0.1667, 0.8333, 0.1795], ["C", 0.0, 0.0, 0.1795], ["C", 0.1667, 0.3333, 0.1795], ["C", 0.3333, 0.6667, 0.1795], ["C", 0.3333, 0.1667, 0.1795], ["C", 0.5, 0.5, 0.1795], ["C", 0.6667, 0.8333, 0.1795], ["C", 0.5, 1.0, 0.1795], ["C", 0.6667, 0.3333, 0.1795], ["C", 0.8333, 0.6667, 0.1795], ["C", 0.8333, 0.1667, 0.1795], ["Si", 1.0, 0.5, 0.2211], ["Si", 0.1667, 0.8333, 0.2211], ["Si", 0.0, 0.0, 0.2211], ["Si", 0.1667, 0.3333, 0.2211], ["Si", 0.3333, 0.6667, 0.2211], ["Si", 0.3333, 0.1667, 0.2211], ["Si", 0.5, 0.5, 0.2211], ["Si", 0.6667, 0.8333, 0.2211], ["Si", 0.5, 1.0, 0.2211], ["Si", 0.6667, 0.3333, 0.2211], ["Si", 0.8333, 0.6667, 0.2211], ["Si", 0.8333, 0.1667, 0.2211], ["C", 0.1667, 0.6667, 0.2349], ["C", 0.3333, 0.0, 0.2349], ["C", 0.1667, 0.1667, 0.2349], ["C", 0.3333, 0.5, 0.2349], ["C", 0.5, 0.8333, 0.2349], ["C", 0.5, 0.3333, 0.2349], ["C", 0.6667, 0.6667, 0.2349], ["C", 0.8333, 0.0, 0.2349], ["C", 0.6667, 0.1667, 0.2349], ["C", 0.8333, 0.5, 0.2349], ["C", 0.0, 0.8333, 0.2349], ["C", 0.0, 0.3333, 0.2349], ["H", 0.1667, 0.6667, 0.2584], ["H", 0.3333, 0.0, 0.2584], ["H", 0.1667, 0.1667, 0.2584], ["H", 0.3333, 0.5, 0.2584], ["H", 0.5, 0.8333, 0.2584], ["H", 0.5, 0.3333, 0.2584], ["H", 0.6667, 0.6667, 0.2584], ["H", 0.8333, 0.0, 0.2584], ["H", 0.6667, 0.1667, 0.2584], ["H", 0.8333, 0.5, 0.2584], ["H", 0.0, 0.8333, 0.2584], ["H", 0.0, 0.3333, 0.2584], ["Ga", 0.3865, 0.9285, 0.7231], ["O", 0.9782, 0.2197, 0.8017], ["O", 0.151, 0.9974, 0.6834], ["Ga", 0.5769, 0.6945, 0.8765], ["O", 0.6675, 0.01, 0.6805], ["O", 0.883, 0.9716, 0.8374], ["N", 0.85, 0.3484, 0.6906], ["O", 0.4918, 0.0011, 0.6367], ["O", 0.6164, 0.3728, 0.8449], ["Ga", 0.1324, 0.3502, 0.782], ["O", 0.281, 0.0291, 0.9074], ["O", 0.6381, 0.5984, 0.7463], ["Ga", 0.2519, 0.1689, 0.8115], ["Ga", 0.4968, 0.3359, 0.6636], ["Ga", 0.5156, 0.7011, 0.727], ["Ga", 0.69, 0.4554, 0.884], ["O", 0.9177, 0.42, 0.8179], ["N", 0.3378, 0.8605, 0.6852], ["O", 0.6936, 0.0271, 0.7923], ["Al", 0.1672, 0.5054, 0.9485], ["Ga", 0.0939, 0.8362, 0.7142], ["Ga", 0.6908, 0.0362, 0.7521], ["Ga", 0.8594, 0.5183, 0.6701], ["O", 0.5242, 0.52, 0.8054], ["O", 0.5201, 0.7695, 0.9042], ["O", 0.6404, 0.3128, 0.9629], ["Ga", 0.0105, 0.3567, 0.6648], ["O", 0.5094, 0.3186, 0.7478], ["O", 0.1628, 0.8628, 0.6362], ["O", 0.8392, 0.6594, 0.9653], ["N", 0.0581, 0.8214, 0.8519], ["N", 0.2611, 0.271, 0.7771], ["N", 0.9976, 0.5094, 0.6415], ["Ga", 0.3621, 0.326, 0.8797], ["O", 0.8315, 0.6869, 0.8025], ["O", 0.1781, 0.362, 0.6384], ["N", 0.3382, 0.6745, 0.6412], ["Ga", 0.025, 0.1125, 0.8659], ["O", 0.3855, 0.0931, 0.7977], ["Ga", 0.3418, 0.0131, 0.6614], ["O", 0.6238, 0.1311, 0.909], ["N", 0.9878, 0.7112, 0.9107], ["O", 0.9835, 0.9873, 0.6366], ["O", 0.5107, 0.9933, 0.9638], ["O", 0.9838, 0.9754, 0.8936], ["O", 0.1506, 0.5844, 0.8588], ["O", 0.545, 0.0744, 0.743], ["Ga", 0.1752, 0.0984, 0.7531], ["N", 0.24, 0.9616, 0.7425], ["Ga", 0.2178, 0.991, 0.8666], ["Al", 0.3296, 0.5101, 0.6655], ["O", 0.8314, 0.2298, 0.7541], ["Al", 0.9283, 0.7948, 0.8837], ["N", 0.0192, 0.7036, 0.6842], ["Ga", 0.0436, 0.6051, 0.889], ["N", 0.2272, 0.1711, 0.852], ["O", 0.7157, 0.1421, 0.8428], ["O", 0.1644, 0.7162, 0.7881], ["Ga", 0.6767, 0.1887, 0.6719], ["O", 0.1568, 0.3527, 0.9645], ["O", 0.8249, 0.4989, 0.744], ["O", 0.0493, 0.1025, 0.7272], ["Ga", 0.8216, 0.6547, 0.7622], ["Ga", 0.1088, 0.5747, 0.8189], ["O", 0.5002, 0.4828, 0.9635], ["O", 0.3784, 0.5483, 0.7499], ["Ga", 0.1867, 0.4455, 0.8821], ["O", 0.0285, 0.0055, 0.9622], ["O", 0.0163, 0.5289, 0.9641], ["Ga", 0.9188, 0.3923, 0.7301], ["Ga", 0.1765, 0.0082, 0.9419], ["Ga", 0.2275, 0.9045, 0.7826], ["Al", 0.4964, 0.3375, 0.9459], ["Ga", 0.6654, 0.6707, 0.6678], ["O", 0.13, 0.5223, 0.9121], ["N", 0.3289, 0.6647, 0.9623], ["O", 0.332, 0.3423, 0.6837], ["O", 0.1546, 0.8359, 0.9635], ["O", 0.4983, 0.1754, 0.6836], ["N", 0.2516, 0.5384, 0.8018], ["Ga", 0.564, 0.1831, 0.8312], ["Ga", 0.4524, 0.4436, 0.7669], ["O", 0.3471, 0.1714, 0.6378], ["O", 0.8293, 0.1705, 0.6365], ["O", 0.6653, 0.8349, 0.9636], ["O", 0.3932, 0.7824, 0.745], ["O", 0.4969, 0.5018, 0.6386], ["Ga", 0.4913, 0.835, 0.6654], ["Ga", 0.6842, 0.5584, 0.8287], ["O", 0.5654, 0.778, 0.8389], ["O", 0.7001, 0.8854, 0.7364], ["O", 0.3972, 0.5155, 0.8622], ["O", 0.233, 0.3307, 0.9039], ["Al", 0.5243, 0.1872, 0.7683], ["N", 0.7288, 0.6479, 0.8691], ["Ga", 0.6537, 0.4562, 0.7222], ["O", 0.3414, 0.1731, 0.9621], ["Al", 0.0037, 0.8473, 0.6585], ["O", 0.1766, 0.5032, 0.686], ["O", 0.8392, 0.691, 0.6384], ["O", 0.014, 0.2795, 0.8668], ["Al", 0.4727, 0.1307, 0.8973], ["O", 0.8338, 0.1885, 0.9639], ["O", 0.661, 0.3243, 0.6386], ["Ga", 0.8756, 0.9262, 0.7208], ["Ga", 0.6688, 0.1528, 0.9466], ["Ga", 0.1752, 0.6678, 0.667], ["O", 0.9877, 0.1752, 0.6786], ["Ga", 0.9638, 0.8617, 0.8221], ["Al", 0.9919, 0.677, 0.9486], ["O", 0.0911, 0.4658, 0.7529], ["N", 0.5054, 0.6751, 0.6864], ["O", 0.9411, 0.8172, 0.741], ["O", 0.6598, 0.2564, 0.7949], ["Al", 0.8268, 0.2417, 0.7943], ["Ga", 0.5001, 0.7717, 0.943], ["Ga", 0.1546, 0.1761, 0.687], ["Ga", 0.7104, 0.9656, 0.8282], ["Al", 0.2623, 0.6216, 0.7636], ["O", 0.8458, 0.8578, 0.6826], ["Ga", 0.8291, 0.0147, 0.6592], ["Ga", 0.4168, 0.5942, 0.8236], ["N", 0.5135, 0.3263, 0.9043], ["Ga", 0.8751, 0.3191, 0.8542], ["O", 0.6748, 0.8398, 0.6377], ["O", 0.8544, 0.4372, 0.8809], ["O", 0.4274, 0.0717, 0.8599], ["O", 0.1038, 0.9815, 0.7939], ["N", 0.6714, 0.5004, 0.6828]]}, "structure_after_r2scan": {"lattice_angstrom": [[9.228, 5.328, 0.0], [-9.228, 5.328, 0.0], [0.0, 0.0, 45.561]], "sites_fractional": [["Si", 0.9985, 0.5004, 0.6035], ["Si", 0.1659, 0.8353, 0.6001], ["Si", 0.9977, 0.9977, 0.6008], ["Si", 0.1678, 0.3366, 0.6022], ["Si", 0.3331, 0.6668, 0.6031], ["Si", 0.3341, 0.1653, 0.6015], ["Si", 0.4977, 0.4985, 0.6015], ["Si", 0.6657, 0.8326, 0.6009], ["Si", 0.4994, 0.999, 0.6007], ["Si", 0.6658, 0.3299, 0.602], ["Si", 0.8317, 0.667, 0.6014], ["Si", 0.8321, 0.167, 0.6005], ["C", 0.1659, 0.6669, 0.5885], ["C", 0.3334, 0.0002, 0.5871], ["C", 0.1664, 0.1668, 0.5889], ["C", 0.3336, 0.5007, 0.5878], ["C", 0.4996, 0.8326, 0.5878], ["C", 0.4999, 0.3329, 0.5882], ["C", 0.6649, 0.6653, 0.5881], ["C", 0.8325, 0.9999, 0.5875], ["C", 0.6659, 0.1659, 0.5873], ["C", 0.8316, 0.4995, 0.5887], ["C", 0.9979, 0.8321, 0.587], ["C", 0.9999, 0.3342, 0.5882], ["Si", 0.1665, 0.6663, 0.5468], ["Si", 0.3334, 0.0, 0.546], ["Si", 0.1667, 0.1668, 0.5467], ["Si", 0.3333, 0.5003, 0.5465], ["Si", 0.4996, 0.8328, 0.5464], ["Si", 0.5, 0.3333, 0.5465], ["Si", 0.666, 0.6661, 0.5463], ["Si", 0.8331, 0.0, 0.5461], ["Si", 0.6665, 0.1666, 0.5461], ["Si", 0.8332, 0.4999, 0.5468], ["Si", 0.9994, 0.8327, 0.5459], ["Si", 0.0002, 0.3339, 0.5466], ["C", 0.1667, 0.5, 0.5325], ["C", 0.3333, 0.8333, 0.5325], ["C", 0.1667, 1.0, 0.5325], ["C", 0.3333, 0.3333, 0.5325], ["C", 0.5, 0.6667, 0.5325], ["C", 0.5, 0.1667, 0.5325], ["C", 0.6667, 0.5, 0.5325], ["C", 0.8333, 0.8333, 0.5325], ["C", 0.6667, 1.0, 0.5325], ["C", 0.8333, 0.3333, 0.5325], ["C", 0.0, 0.6667, 0.5325], ["C", 0.0, 0.1667, 0.5325], ["Si", 0.1667, 0.5, 0.491], ["Si", 0.3333, 0.8333, 0.491], ["Si", 0.1667, 1.0, 0.491], ["Si", 0.3333, 0.3333, 0.491], ["Si", 0.5, 0.6667, 0.491], ["Si", 0.5, 0.1667, 0.491], ["Si", 0.6667, 0.5, 0.491], ["Si", 0.8333, 0.8333, 0.491], ["Si", 0.6667, 1.0, 0.491], ["Si", 0.8333, 0.3333, 0.491], ["Si", 0.0, 0.6667, 0.491], ["Si", 0.0, 0.1667, 0.491], ["C", 0.1667, 0.6667, 0.4771], ["C", 0.3333, 0.0, 0.4771], ["C", 0.1667, 0.1667, 0.4771], ["C", 0.3333, 0.5, 0.4771], ["C", 0.5, 0.8333, 0.4771], ["C", 0.5, 0.3333, 0.4771], ["C", 0.6667, 0.6667, 0.4771], ["C", 0.8333, 0.0, 0.4771], ["C", 0.6667, 0.1667, 0.4771], ["C", 0.8333, 0.5, 0.4771], ["C", 0.0, 0.8333, 0.4771], ["C", 0.0, 0.3333, 0.4771], ["Si", 0.1667, 0.6667, 0.4357], ["Si", 0.3333, 0.0, 0.4357], ["Si", 0.1667, 0.1667, 0.4357], ["Si", 0.3333, 0.5, 0.4357], ["Si", 0.5, 0.8333, 0.4357], ["Si", 0.5, 0.3333, 0.4357], ["Si", 0.6667, 0.6667, 0.4357], ["Si", 0.8333, 0.0, 0.4357], ["Si", 0.6667, 0.1667, 0.4357], ["Si", 0.8333, 0.5, 0.4357], ["Si", 0.0, 0.8333, 0.4357], ["Si", 0.0, 0.3333, 0.4357], ["C", 1.0, 0.5, 0.422], ["C", 0.1667, 0.8333, 0.422], ["C", 0.0, 0.0, 0.422], ["C", 0.1667, 0.3333, 0.422], ["C", 0.3333, 0.6667, 0.422], ["C", 0.3333, 0.1667, 0.422], ["C", 0.5, 0.5, 0.422], ["C", 0.6667, 0.8333, 0.422], ["C", 0.5, 1.0, 0.422], ["C", 0.6667, 0.3333, 0.422], ["C", 0.8333, 0.6667, 0.422], ["C", 0.8333, 0.1667, 0.422], ["Si", 1.0, 0.5, 0.3804], ["Si", 0.1667, 0.8333, 0.3804], ["Si", 0.0, 0.0, 0.3804], ["Si", 0.1667, 0.3333, 0.3804], ["Si", 0.3333, 0.6667, 0.3804], ["Si", 0.3333, 0.1667, 0.3804], ["Si", 0.5, 0.5, 0.3804], ["Si", 0.6667, 0.8333, 0.3804], ["Si", 0.5, 1.0, 0.3804], ["Si", 0.6667, 0.3333, 0.3804], ["Si", 0.8333, 0.6667, 0.3804], ["Si", 0.8333, 0.1667, 0.3804], ["C", 0.1667, 0.6667, 0.3666], ["C", 0.3333, 0.0, 0.3666], ["C", 0.1667, 0.1667, 0.3666], ["C", 0.3333, 0.5, 0.3666], ["C", 0.5, 0.8333, 0.3666], ["C", 0.5, 0.3333, 0.3666], ["C", 0.6667, 0.6667, 0.3666], ["C", 0.8333, 0.0, 0.3666], ["C", 0.6667, 0.1667, 0.3666], ["C", 0.8333, 0.5, 0.3666], ["C", 0.0, 0.8333, 0.3666], ["C", 0.0, 0.3333, 0.3666], ["H", 0.1667, 0.6667, 0.3431], ["H", 0.3333, 0.0, 0.3431], ["H", 0.1667, 0.1667, 0.3431], ["H", 0.3333, 0.5, 0.3431], ["H", 0.5, 0.8333, 0.3431], ["H", 0.5, 0.3333, 0.3431], ["H", 0.6667, 0.6667, 0.3431], ["H", 0.8333, 0.0, 0.3431], ["H", 0.6667, 0.1667, 0.3431], ["H", 0.8333, 0.5, 0.3431], ["H", 0.0, 0.8333, 0.3431], ["H", 0.0, 0.3333, 0.3431], ["Si", 0.0003, 0.5012, 0.0014], ["Si", 0.1648, 0.8328, 0.0006], ["Si", 0.0049, 0.0006, 0.998], ["Si", 0.1665, 0.3345, 0.9998], ["Si", 0.3353, 0.6669, 0.9994], ["Si", 0.3331, 0.1673, 0.0002], ["Si", 0.4998, 0.4996, 0.9999], ["Si", 0.668, 0.834, 0.9993], ["Si", 0.4995, 0.9978, 0.0], ["Si", 0.6654, 0.3303, 0.0002], ["Si", 0.8318, 0.6661, 0.0005], ["Si", 0.8356, 0.1691, 0.9997], ["C", 0.1678, 0.6681, 0.0138], ["C", 0.332, 0.9998, 0.013], ["C", 0.1678, 0.1679, 0.0132], ["C", 0.3347, 0.4995, 0.014], ["C", 0.5009, 0.8333, 0.0138], ["C", 0.5001, 0.3328, 0.0133], ["C", 0.6658, 0.6659, 0.0135], ["C", 0.837, 0.0012, 0.012], ["C", 0.6666, 0.1659, 0.014], ["C", 0.8316, 0.4975, 0.0136], ["C", 0.9994, 0.8333, 0.014], ["C", 0.0005, 0.3348, 0.0141], ["Si", 0.1672, 0.6671, 0.0553], ["Si", 0.3327, 0.9997, 0.0551], ["Si", 0.1667, 0.1669, 0.0549], ["Si", 0.3339, 0.5, 0.0551], ["Si", 0.5001, 0.833, 0.055], ["Si", 0.4997, 0.3332, 0.0553], ["Si", 0.6661, 0.6666, 0.055], ["Si", 0.8342, 1.0, 0.0544], ["Si", 0.6668, 0.1665, 0.0552], ["Si", 0.8328, 0.4989, 0.0553], ["Si", 0.9997, 0.8336, 0.0552], ["Si", 0.9999, 0.3336, 0.0553], ["C", 0.1667, 0.5, 0.069], ["C", 0.3333, 0.8333, 0.069], ["C", 0.1667, 1.0, 0.069], ["C", 0.3333, 0.3333, 0.069], ["C", 0.5, 0.6667, 0.069], ["C", 0.5, 0.1667, 0.069], ["C", 0.6667, 0.5, 0.069], ["C", 0.8333, 0.8333, 0.069], ["C", 0.6667, 1.0, 0.069], ["C", 0.8333, 0.3333, 0.069], ["C", 0.0, 0.6667, 0.069], ["C", 0.0, 0.1667, 0.069], ["Si", 0.1667, 0.5, 0.1105], ["Si", 0.3333, 0.8333, 0.1105], ["Si", 0.1667, 1.0, 0.1105], ["Si", 0.3333, 0.3333, 0.1105], ["Si", 0.5, 0.6667, 0.1105], ["Si", 0.5, 0.1667, 0.1105], ["Si", 0.6667, 0.5, 0.1105], ["Si", 0.8333, 0.8333, 0.1105], ["Si", 0.6667, 1.0, 0.1105], ["Si", 0.8333, 0.3333, 0.1105], ["Si", 0.0, 0.6667, 0.1105], ["Si", 0.0, 0.1667, 0.1105], ["C", 0.1667, 0.6667, 0.1244], ["C", 0.3333, 0.0, 0.1244], ["C", 0.1667, 0.1667, 0.1244], ["C", 0.3333, 0.5, 0.1244], ["C", 0.5, 0.8333, 0.1244], ["C", 0.5, 0.3333, 0.1244], ["C", 0.6667, 0.6667, 0.1244], ["C", 0.8333, 0.0, 0.1244], ["C", 0.6667, 0.1667, 0.1244], ["C", 0.8333, 0.5, 0.1244], ["C", 0.0, 0.8333, 0.1244], ["C", 0.0, 0.3333, 0.1244], ["Si", 0.1667, 0.6667, 0.1658], ["Si", 0.3333, 0.0, 0.1658], ["Si", 0.1667, 0.1667, 0.1658], ["Si", 0.3333, 0.5, 0.1658], ["Si", 0.5, 0.8333, 0.1658], ["Si", 0.5, 0.3333, 0.1658], ["Si", 0.6667, 0.6667, 0.1658], ["Si", 0.8333, 0.0, 0.1658], ["Si", 0.6667, 0.1667, 0.1658], ["Si", 0.8333, 0.5, 0.1658], ["Si", 0.0, 0.8333, 0.1658], ["Si", 0.0, 0.3333, 0.1658], ["C", 1.0, 0.5, 0.1795], ["C", 0.1667, 0.8333, 0.1795], ["C", 0.0, 0.0, 0.1795], ["C", 0.1667, 0.3333, 0.1795], ["C", 0.3333, 0.6667, 0.1795], ["C", 0.3333, 0.1667, 0.1795], ["C", 0.5, 0.5, 0.1795], ["C", 0.6667, 0.8333, 0.1795], ["C", 0.5, 1.0, 0.1795], ["C", 0.6667, 0.3333, 0.1795], ["C", 0.8333, 0.6667, 0.1795], ["C", 0.8333, 0.1667, 0.1795], ["Si", 1.0, 0.5, 0.2211], ["Si", 0.1667, 0.8333, 0.2211], ["Si", 0.0, 0.0, 0.2211], ["Si", 0.1667, 0.3333, 0.2211], ["Si", 0.3333, 0.6667, 0.2211], ["Si", 0.3333, 0.1667, 0.2211], ["Si", 0.5, 0.5, 0.2211], ["Si", 0.6667, 0.8333, 0.2211], ["Si", 0.5, 1.0, 0.2211], ["Si", 0.6667, 0.3333, 0.2211], ["Si", 0.8333, 0.6667, 0.2211], ["Si", 0.8333, 0.1667, 0.2211], ["C", 0.1667, 0.6667, 0.2349], ["C", 0.3333, 0.0, 0.2349], ["C", 0.1667, 0.1667, 0.2349], ["C", 0.3333, 0.5, 0.2349], ["C", 0.5, 0.8333, 0.2349], ["C", 0.5, 0.3333, 0.2349], ["C", 0.6667, 0.6667, 0.2349], ["C", 0.8333, 0.0, 0.2349], ["C", 0.6667, 0.1667, 0.2349], ["C", 0.8333, 0.5, 0.2349], ["C", 0.0, 0.8333, 0.2349], ["C", 0.0, 0.3333, 0.2349], ["H", 0.1667, 0.6667, 0.2584], ["H", 0.3333, 0.0, 0.2584], ["H", 0.1667, 0.1667, 0.2584], ["H", 0.3333, 0.5, 0.2584], ["H", 0.5, 0.8333, 0.2584], ["H", 0.5, 0.3333, 0.2584], ["H", 0.6667, 0.6667, 0.2584], ["H", 0.8333, 0.0, 0.2584], ["H", 0.6667, 0.1667, 0.2584], ["H", 0.8333, 0.5, 0.2584], ["H", 0.0, 0.8333, 0.2584], ["H", 0.0, 0.3333, 0.2584], ["Ga", 0.3772, 0.902, 0.7228], ["O", 0.9681, 0.1824, 0.8001], ["O", 0.1482, 0.983, 0.6839], ["Ga", 0.5772, 0.6579, 0.8744], ["O", 0.6666, 0.9958, 0.681], ["O", 0.8644, 0.9211, 0.8383], ["N", 0.8462, 0.3307, 0.69], ["O", 0.4946, 0.997, 0.6369], ["O", 0.6094, 0.3388, 0.8455], ["Ga", 0.1245, 0.3157, 0.7814], ["O", 0.2781, 0.0104, 0.9081], ["O", 0.6344, 0.5669, 0.7471], ["Ga", 0.2433, 0.1363, 0.8115], ["Ga", 0.4963, 0.3233, 0.6631], ["Ga", 0.5032, 0.6742, 0.726], ["Ga", 0.6914, 0.4265, 0.8841], ["O", 0.9136, 0.3858, 0.8176], ["N", 0.3365, 0.8465, 0.6844], ["O", 0.6835, 0.9933, 0.792], ["Al", 0.164, 0.4961, 0.9493], ["Ga", 0.0864, 0.8164, 0.714], ["Ga", 0.6819, 0.0063, 0.7517], ["Ga", 0.8561, 0.502, 0.6699], ["O", 0.519, 0.4852, 0.8059], ["O", 0.5075, 0.687, 0.9065], ["O", 0.6441, 0.315, 0.9629], ["Ga", 0.0091, 0.3443, 0.6641], ["O", 0.5066, 0.289, 0.7479], ["O", 0.1614, 0.8543, 0.6362], ["O", 0.8397, 0.6578, 0.9653], ["N", 0.0574, 0.7951, 0.8521], ["N", 0.2568, 0.2406, 0.777], ["N", 0.9957, 0.4981, 0.6413], ["Ga", 0.3647, 0.2964, 0.8782], ["O", 0.832, 0.6519, 0.8025], ["O", 0.1765, 0.3535, 0.6381], ["N", 0.3368, 0.6649, 0.6407], ["Ga", 0.0569, 0.112, 0.8762], ["O", 0.3786, 0.0597, 0.7981], ["Ga", 0.341, 0.0013, 0.6612], ["O", 0.6295, 0.122, 0.9091], ["N", 0.9736, 0.6716, 0.9099], ["O", 0.9814, 0.9782, 0.6368], ["O", 0.5023, 0.0042, 0.9645], ["O", 0.983, 0.9448, 0.8959], ["O", 0.1484, 0.5576, 0.8584], ["O", 0.5331, 0.0407, 0.744], ["Ga", 0.166, 0.0691, 0.7531], ["N", 0.2309, 0.9333, 0.7428], ["Ga", 0.2201, 0.9607, 0.8664], ["Al", 0.3273, 0.4967, 0.6643], ["O", 0.8202, 0.2002, 0.7537], ["Al", 0.9266, 0.7672, 0.8832], ["N", 0.0157, 0.6889, 0.6834], ["Ga", 0.0374, 0.5702, 0.8891], ["N", 0.2303, 0.1401, 0.8521], ["O", 0.7115, 0.1076, 0.8424], ["O", 0.1637, 0.6872, 0.7883], ["Ga", 0.6737, 0.1718, 0.6702], ["O", 0.158, 0.3448, 0.9646], ["O", 0.8237, 0.4727, 0.7435], ["O", 0.0403, 0.0775, 0.7278], ["Ga", 0.8187, 0.6264, 0.7619], ["Ga", 0.1036, 0.5429, 0.8187], ["O", 0.5019, 0.4882, 0.9627], ["O", 0.3771, 0.5224, 0.7503], ["Ga", 0.1886, 0.4211, 0.8812], ["O", 0.0303, 0.0049, 0.9624], ["O", 0.0162, 0.5226, 0.9641], ["Ga", 0.9126, 0.3622, 0.7294], ["Ga", 0.1776, 0.0041, 0.9427], ["Ga", 0.2196, 0.874, 0.7825], ["Al", 0.4988, 0.3338, 0.9466], ["Ga", 0.6628, 0.6535, 0.6673], ["O", 0.1332, 0.4943, 0.9118], ["N", 0.3286, 0.6546, 0.9621], ["O", 0.3297, 0.3288, 0.6833], ["O", 0.1502, 0.8294, 0.9631], ["O", 0.4985, 0.1634, 0.6834], ["N", 0.2435, 0.5033, 0.8015], ["Ga", 0.5599, 0.1498, 0.832], ["Ga", 0.4498, 0.4145, 0.7666], ["O", 0.3464, 0.1627, 0.6379], ["O", 0.827, 0.1619, 0.6369], ["O", 0.6633, 0.8258, 0.9637], ["O", 0.3768, 0.7481, 0.7432], ["O", 0.4957, 0.4941, 0.6385], ["Ga", 0.4914, 0.8208, 0.6648], ["Ga", 0.6833, 0.5231, 0.8278], ["O", 0.5527, 0.7419, 0.8389], ["O", 0.6897, 0.8546, 0.7364], ["O", 0.3835, 0.4761, 0.8619], ["O", 0.2086, 0.2719, 0.9002], ["Al", 0.5175, 0.1571, 0.7688], ["N", 0.7283, 0.614, 0.8676], ["Ga", 0.6508, 0.4286, 0.7219], ["O", 0.3409, 0.1736, 0.9623], ["Al", 0.0009, 0.8353, 0.6581], ["O", 0.1753, 0.4912, 0.6854], ["O", 0.8359, 0.682, 0.6382], ["O", 0.0167, 0.2554, 0.8656], ["Al", 0.47, 0.1079, 0.8991], ["O", 0.834, 0.184, 0.9642], ["O", 0.6597, 0.3172, 0.6382], ["Ga", 0.8672, 0.9016, 0.7209], ["Ga", 0.6676, 0.1429, 0.9472], ["Ga", 0.173, 0.655, 0.6659], ["O", 0.9876, 0.1632, 0.6789], ["Ga", 0.9571, 0.8316, 0.8225], ["Al", 0.9886, 0.6674, 0.9486], ["O", 0.0851, 0.4315, 0.7524], ["N", 0.5024, 0.6585, 0.6856], ["O", 0.9324, 0.7919, 0.7409], ["O", 0.6526, 0.2247, 0.7956], ["Al", 0.8186, 0.2082, 0.7939], ["Ga", 0.5011, 0.6928, 0.9454], ["Ga", 0.1534, 0.162, 0.6866], ["Ga", 0.7071, 0.9306, 0.8272], ["Al", 0.2546, 0.5892, 0.7632], ["O", 0.8426, 0.842, 0.6824], ["Ga", 0.828, 0.0029, 0.6592], ["Ga", 0.4091, 0.5592, 0.8229], ["N", 0.5111, 0.3088, 0.905], ["Ga", 0.8705, 0.2829, 0.8537], ["O", 0.6712, 0.8333, 0.6376], ["O", 0.8517, 0.403, 0.8801], ["O", 0.428, 0.0418, 0.8617], ["O", 0.0966, 0.9508, 0.7941], ["N", 0.669, 0.4851, 0.6831]]}, "definitions": "The barrier for holes is the channel's valence edge less the insulator's, and that for electrons is the insulator's conduction edge less the channel's. By our own rule, the glass's valence edge passes over one filled level for every 20 anions, which in oxides usually puts it 0.2 to 0.7 eV under the highest, and with nitrogen can put it further. Its conduction edge passes over up to as many empty levels that are spread over fewer than ten atoms.", "run_times": ["r²SCAN and HSE06 on the channel's crystal (8 atoms): 8 s on 16 vCPUs (Intel Xeon).", "melt, quench and vibrations of the glass with PET-MAD, 6 runs (130 atoms): 993 to 3,132 s each on 4 vCPUs (AMD EPYC, Intel Xeon).", "r²SCAN relaxation of the glass in the DFT code, 6 runs (130 atoms): 230 to 452 s each on 16 vCPUs (Intel Xeon).", "levels of the glass in the DFT code, once with HSE06 and twice with dielectric-dependent PBE0, 6 runs (130 atoms): 553 to 973 s each on 16 vCPUs (AMD EPYC, Intel Xeon).", "melt and quench of the insulator on the channel with PET-MAD, 10 runs (297 atoms): 1,329 to 4,866 s each on 16 vCPUs (AMD EPYC).", "r²SCAN relaxation of the stack in the DFT code, 10 runs (393 atoms): 196 to 638 s each on 16 vCPUs (Intel Xeon)."]}